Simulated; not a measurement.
{"formula": "LaFe2C2", "space_group": "I4/mmm", "property": "relaxed structure and formation energy", "method": {"name": "r²SCAN", "program": "dft", "known_error": "On magnetic metals in our tests, it missed measured formation enthalpies by 0.08 eV per atom and volumes by 2% on average. Its competing phases and elements may have used any of our builds. Put on one zero, their energies agreed within 0.13 meV per atom in nine of ten, but about one magnetic run in fifty ended in another state."}, "notes": ["A learned potential took the relaxation's first steps, and DFT finished it. No distortion of lower symmetry was looked for, except any that an order of spins or orbitals brings, so the crystal may be unstable against one.", "The hull is built from a list of measured and predicted phases of these elements, in the same method. Most of those were relaxed by a learned potential and then loosely by DFT, which in a few left the potential's cell as it was.", "In our tests the cohesive energies of 22 transition metals missed by 0.4 eV per atom on average, and a compound carries its elements' errors in proportion.", "The states at the Fermi level are averaged over about 0.1 eV.", "The formation energy is relative to double hcp La, ferromagnetic bcc Fe and graphite.", "Our list of phases has no other structure of this formula, so none was compared.", "r²SCAN puts the magnetic metals Cr, Fe and Co too low in energy beside many of their compounds, so one that has been made can seem unstable, most of all where that element is among its competing phases. In our tests, the formation energies of CoSb, Co₂P, Zr₂Co, HfCo₂, FeGe, FeSi and Cr₃Si lay about 0.1 to 0.2 eV per atom above measured ones, but those of Pt's alloys with Cr or Fe (CrPt₃, FePt, FePt₃ and Fe₃Pt) lay about as far below."], "caution": "Some of these results are doubtful; see the notes after them.", "values": {"formation_energy_eV_per_atom": -0.072, "energy_above_hull_meV_per_atom": 123, "cohesive_energy_eV_per_atom": 5.77, "band_gap_eV": 0.0, "states_at_fermi_level_per_eV_per_atom": 0.51, "unenhanced_sommerfeld_coefficient_mJ_per_K2_per_mol_of_atoms": 1.2, "density_g_per_cm3": 7.39, "volume_Å3_per_atom": 12.34, "magnetic_order": "antiferromagnetic", "kind_of_order_is_decided_in_this_method": true, "net_moment_μB_per_formula_unit": 0.0, "dimensions_of_bonding": 3, "is_polar": false, "nearest_neighbours_Å": {"Fe–C": 1.93, "La–C": 2.98}, "neighbours": {"La": "8 C at 2.98 Å, 8 Fe at 3.13 Å and 4 La at 3.43 Å [LaC₈ cube; 2 more C at 3.51 Å]", "Fe": "4 C at 1.93 Å, 4 Fe at 2.42 Å and 4 La at 3.13 Å [FeC₄ tetrahedron, angles 102 to 125°]", "C": "4 Fe at 1.93 Å and 4 La at 2.98 Å"}, "lowest_mixture_of_other_formulas": [{"formula": "LaC2", "space_group": "C2/c", "share_of_atoms": 0.6, "formation_energy_eV_per_atom": -0.324, "structure_is_from": "Alexandria"}, {"formula": "Fe", "share_of_atoms": 0.4}], "energy_above_that_mixture_meV_per_atom": 123}, "structure": {"cell": {"a": 3.429, "c": 10.492}, "sites": [["La", "2a", 0, 0, 0], ["Fe", "4d", 0, 0.5, 0.25], ["C", "4e", 0, 0, 0.3342]], "relaxed_in": "r²SCAN", "before_relaxation": {"source": "a calculated one from the Alexandria database", "space_group": "I4/mmm", "cell": {"a": 3.471, "c": 10.352}, "sites": [["La", "2a", 0, 0, 0], ["Fe", "4d", 0, 0.5, 0.25], ["C", "4e", 0, 0, 0.3328]]}}, "notes_on_the_results": {"notes": ["Through its 8 C, La shares faces with 4 La, edges with 4 La and 8 Fe, and corners with 16 Fe. Through its 4 C, Fe shares edges with 4 La and 4 Fe, and corners with 8 La and 4 Fe (Fe–C–Fe 125°).", "The LaC₂ in the mixture lies 2 meV per atom below a measured form, which is in space group I4/mmm (COD 4124622).", "The relaxed crystal is itself among the listed phases, one from Alexandria.", "DFT often gives a metal weak moments that the real one lacks, so this one's may not be real.", "In its magnetic order, a distortion strains the crystal by up to 0.6%, which is averaged out in the structure that is given."]}, "run_times": {"relaxation_and_ground_state": ["The learned potential PET-OMat, first guess at the structure, which DFT may not use (5 atoms): 10 s on 4 vCPUs (AMD EPYC).", "r²SCAN single point, 16 runs: from 5 s (5 atoms, 512 k-points, light settings) to 25 s (10 atoms, 726 k-points, spin-polarised) on 4 vCPUs (AMD EPYC), summing to 3.4 min.", "r²SCAN single point, 7 runs (spin-polarised): from 10 s (10 atoms, 288 k-points, light settings) to 28 s (20 atoms, 400 k-points) on 16 vCPUs (AMD EPYC), summing to 1.7 min.", "r²SCAN relaxation, 4 runs (spin-polarised): from 12 s (5 atoms, 800 k-points, 6 steps) to 25 s (20 atoms, 180 k-points, 5 steps) on 16 vCPUs (AMD EPYC), summing to 69 s.", "r²SCAN single point with band energies (10 atoms, 800 k-points, bands at 318 k-points, spin-polarised): 23 s on 16 vCPUs (AMD EPYC).", "Together these used 65 vCPU-minutes."]}}